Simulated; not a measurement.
{"formula": "Li3RhH4", "space_group": "Cmcm", "property": "band gap", "method": {"name": "HSE06, without phonons or spin–orbit coupling, but for the values that name the coupling", "program": "dft"}, "notes": ["HSE06's band edges were sought on its k-mesh, at points where the ground state's bands lie at or near their edges, and where its own levels pointed to a narrower gap. So a place that symmetry doesn't fix is usually taken from those bands, and is only rough.", "Coordinates of k are in the reciprocal axes of the conventional cell."], "structure": {"cell": {"a": 3.743, "b": 8.901, "c": 8.793}, "sites": [["Li", "4c", 0, 0.0099, 0.25], ["Li", "8f", 0, 0.3373, 0.0699], ["Rh", "4c", 0, 0.7015, 0.25], ["H", "8f", 0, 0.1691, 0.6132], ["H", "8f", 0, 0.4362, 0.6232]], "relaxed_in": "r²SCAN", "starting_structure": "a calculated one from the Materials Project"}, "values": {"band_gap_eV": 1.02, "gap_type": "indirect", "valence_top_at": "near k = (0.5, 0.09, 0.07)", "conduction_bottom_at": "near k = (0.56, 0, 0)", "least_direct_gap_eV": 1.15, "least_direct_gap_at": "near k = (0.56, 0, 0)", "band_gap_with_spin_orbit_eV": 1.0}, "ground_state": {"method": "r²SCAN", "program": "dft", "energy_above_hull_meV_per_atom": 0, "band_gap_eV": 0.54, "magnetic_order": "none"}, "notes_on_the_results": {"notes": ["At their nearest, the two edges' k-points lie 0.12 Å⁻¹ apart.", "The gap with spin–orbit coupling is HSE06's, less the 0.02 eV that the coupling takes from the gap in r²SCAN on this structure."], "on_the_method": {"known_error": "In our tests on 13 compounds of Ru, Rh or Os without moments, to which it gave under 2.3 eV, HSE06's gap was always wider than the measured one, by 0.35 eV on average."}}, "run_times": {"this_property": ["HSE06 single point with band energies (16 atoms, 108 k-points, bands at 4 k-points): 20 s on 16 vCPUs (AMD EPYC).", "HSE06 single point (16 atoms, 108 k-points): 33 s on 16 vCPUs (AMD EPYC).", "r²SCAN+SOC single point with band energies (16 atoms, 108 k-points, with a search for the band edges over many further k-points): 8 s on 16 vCPUs (AMD EPYC).", "Together these used 16 vCPU-minutes.", "Of these, the runs added for a study of the band edges with spin–orbit coupling (methods run: r²SCAN+SOC) used 2.1 vCPU-minutes.", "A calculation may also rest on runs that weren't added for it."]}}